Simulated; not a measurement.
{"formula": "Ca5Au2Ge", "space_group": "I4/mcm", "property": "relaxed structure and formation energy", "method": {"name": "r²SCAN", "program": "our DFT code", "known_error": "On alloys and other crystals with few anions or none in our tests, it missed measured formation enthalpies by 0.05 eV per atom and volumes by 1.5% on average. Its competing phases and elements may have used any of our builds. Put on one zero, their energies agreed within 0.13 meV per atom in nine of ten, but about one magnetic run in fifty ended in another state."}, "notes": ["A learned potential took the relaxation's first steps, and DFT finished it. No distortion of lower symmetry was looked for, except any that an order of spins or orbitals brings, so the crystal may be unstable against one.", "The values with spin–orbit coupling rest on a further run, with no atom moved. All the others leave it out. In our tests on six compounds, our DFT code and VASP differed by 0.01 eV per atom on average in the coupling's effect on the formation energy.", "The hull is built from a list of measured and predicted phases of these elements, in the same method. Most of those were relaxed by a learned potential and then loosely by DFT, which in a few left the potential's cell as it was.", "In our tests the cohesive energies of 22 transition metals missed by 0.4 eV per atom on average, and a compound carries its elements' errors in proportion.", "The states at the Fermi level are averaged over about 0.1 eV.", "A label such as Ca1 counts that element's sites, in the structure's order.", "The formation energy is relative to fcc Ca, fcc Au and diamond Ge.", "Our list of phases has no other structure of this formula, so none was compared."], "structure": {"cell": {"a": 7.778, "c": 14.677}, "sites": [["Ca", "4c", 0, 0, 0], ["Ca", "16l", 0.1761, 0.6761, 0.1448], ["Au", "8h", 0.3752, 0.8752, 0], ["Ge", "4a", 0, 0, 0.25]], "relaxed_in": "r²SCAN", "before_relaxation": {"source": "a calculated one from the Alexandria database", "space_group": "I4/mcm", "cell": {"a": 7.853, "c": 14.635}, "sites": [["Ca", "4c", 0, 0, 0], ["Ca", "16l", 0.173, 0.673, 0.1455], ["Au", "8h", 0.3725, 0.8725, 0], ["Ge", "4a", 0, 0, 0.25]]}}, "values": {"formation_energy_eV_per_atom": -0.697, "energy_above_hull_meV_per_atom": 41, "cohesive_energy_eV_per_atom": 3.34, "band_gap_eV": 0.0, "states_at_fermi_level_per_eV_per_atom": 0.37, "unenhanced_sommerfeld_coefficient_mJ_per_K2_per_mol_of_atoms": 0.87, "density_g_per_cm3": 4.99, "volume_Å3_per_atom": 27.75, "magnetic_order": "none", "formation_energy_with_spin_orbit_eV_per_atom": -0.707, "band_gap_with_spin_orbit_eV": 0.0, "states_at_fermi_level_with_spin_orbit_per_eV_per_atom": 0.4, "dimensions_of_bonding": 3, "is_polar": false, "nearest_neighbours_Å": {"Au–Au": 2.75, "Ca–Au": 3.05, "Ca–Ge": 3.26}, "neighbours": {"Ca1": "4 Au at 3.08 Å, 8 Ca at 3.57 Å and 2 Ge at 3.67 Å", "Ca2": "3 Au (1 at 3.05 and 2 at 3.19 Å), 2 Ge at 3.26 Å and 4 Ca (1 at 3.49, 2 at 3.57 and 1 at 3.87 Å)", "Au": "1 Au at 2.75 Å and 8 Ca (2 at 3.05, 2 at 3.08 and 4 at 3.19 Å)", "Ge": "10 Ca (8 at 3.26 and 2 at 3.67 Å)"}, "lowest_mixture_of_other_formulas": [{"formula": "Ca3Au2", "space_group": "R-3", "share_of_atoms": 0.625, "formation_energy_eV_per_atom": -0.747, "structure_is_by_analogy": true}, {"formula": "Ca2Ge", "space_group": "Pnma", "share_of_atoms": 0.375, "formation_energy_eV_per_atom": -0.723, "structure_is_from": "the Materials Project"}], "energy_above_that_mixture_meV_per_atom": 41}, "notes_on_the_results": {"notes": ["The relaxation ended with a net 0.11 μB in its cell of 16 atoms, which counts as only a trace, so the final run had no spin."]}, "run_times": {"relaxation_and_ground_state": ["The learned potential PET-MAD, first guess at the structure, which DFT may not use (16 atoms): 15 s on 4 vCPUs (AMD EPYC).", "Our DFT code, r²SCAN single point, 4 runs (16 atoms): from 15 s (75 k-points, light settings) to 61 s (3×3×3 k-mesh, spin-polarised) on 4 vCPUs (Intel Xeon), summing to 2.3 min.", "Our DFT code, r²SCAN relaxation, 2 runs (16 atoms, 5×5×5 k-mesh, spin-polarised, 6 steps): 81 to 86 s each on 16 vCPUs (Intel Xeon).", "Our DFT code, r²SCAN single point with band energies (16 atoms, 5×5×5 k-mesh, bands at 61 k-points): 10 s on 16 vCPUs (AMD EPYC).", "Our DFT code, r²SCAN single point with density of states (16 atoms, 75 k-points, 600-point k-mesh for the density of states): 10 s on 16 vCPUs (AMD EPYC).", "Our DFT code, r²SCAN+SOC single point with density of states (16 atoms, 75 k-points, 600-point k-mesh for the density of states): 88 s on 16 vCPUs (Intel Xeon).", "Together these used 83 vCPU-minutes."]}}